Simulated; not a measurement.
{"formula": "Rb2ZnCl2F2", "space_group": "I4/mmm", "property": "band gap", "method": {"name": "HSE06, without phonons or spin–orbit coupling, but for the values that name the coupling", "program": "dft"}, "notes": ["Coordinates of k are in the reciprocal axes of the conventional cell."], "values": {"band_gap_eV": 5.9, "gap_type": "indirect", "valence_top_at": "zone-boundary point k = (0.5, 0.5, 0)", "conduction_bottom_at": "Γ", "least_direct_gap_eV": 6.01, "least_direct_gap_at": "Γ", "band_gap_with_spin_orbit_eV": 5.9}, "structure": {"cell": {"a": 4.458, "c": 15.236}, "sites": [["Rb", "4e", 0, 0, 0.3767], ["Zn", "2a", 0, 0, 0], ["Cl", "4e", 0, 0, 0.1531], ["F", "4c", 0, 0.5, 0]], "relaxed_in": "r²SCAN", "starting_structure": "a calculated one from the Alexandria database"}, "ground_state": {"method": "r²SCAN", "program": "dft", "energy_above_hull_meV_per_atom": 50, "band_gap_eV": 4.82, "magnetic_order": "none"}, "notes_on_the_results": {"notes": ["Spin–orbit coupling doesn't change the gap in r²SCAN on this structure, and so is taken not to change HSE06's."], "on_the_method": {"known_error": "In our tests on ten ionic halides to which it gave 4 to 6 eV, HSE06 was 1.1 to 2.6 eV narrower than the measured band gap."}}, "run_times": {"this_property": ["HSE06 single point with band energies (7 atoms, 75 k-points, bands at 4 k-points): 17 s on 16 vCPUs (Intel Xeon).", "r²SCAN+SOC single point with band energies (7 atoms, 75 k-points, with a search for the band edges over many further k-points): 6 s on 16 vCPUs (Intel Xeon).", "Together these used 6.1 vCPU-minutes.", "Of these, the runs added for a study of the band edges with spin–orbit coupling (methods run: r²SCAN+SOC) used 96 vCPU-seconds.", "A calculation may also rest on runs that weren't added for it."]}}